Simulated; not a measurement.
{"formula": "CaBi2HfO6", "space_group": "R3", "property": "point defect", "of": {"defect": "Al on Hf's site"}, "method": {"name": "r²SCAN supercell at one k-point, searched from several starting structures in PBEsol, relaxed in VASP, given its energies by single points in our DFT code, corrected for its size, and set against HSE06's band edges", "program": "VASP 6.6.1 for the supercells' structures, with our DFT code for their energies, our DFT code for the band edges and the permittivity, and pydefect 0.10.1 for the correction", "known_error": "Twenty-four acceptors' levels were 0.26 eV from measured ones on average, and mostly too deep; formation energies were 0.5 eV off for Schottky and Frenkel pairs, nearly all in halides, and a like calculation of neutral oxygen vacancies was 0.8 eV off. All those tests but the oxygen vacancies' had VASP's energies for the supercells, and not our DFT code's. The cells weren't relaxed again in our DFT code, which would usually change the energies only slightly."}, "notes": ["Charges from +1 to −1 were calculated, in a supercell of 60 atoms whose images lie 10.3 Å apart. There, at one mean-value k-point, away from Γ, VASP relaxed nine defect structures with PBEsol, and then, with r²SCAN, the best at each charge that the defect held. A relaxation stops, often at its first step in the second functional, once it is predicted to gain under 4 meV more in the first or 8 meV in the second, and that gain is counted. One that runs out of steps may have up to 50 meV left. The size correction (after Kumagai and Oba) uses a static permittivity of 24 to 36 by axis.", "This Al has no valence electron left to give once the defect's charge is −1, so at +1 the further holes are on the host's atoms. Only the nearest neighbours are listed, so longer bonds may be left out. In such a compound of Bi, HSE06's gap may be too wide as well as too narrow, and the levels' depths err with it. The edges' error also passes into the formation energies of charged states, and of those with a shallow or localised carrier.", "The remaining notes are on the crystal's structure and ground state.", "With spin–orbit coupling a gap in r²SCAN is usually too narrow, so it needn't be nearer the real one than the gap without."], "caution": "Some of these results are doubtful; see the notes after them.", "values": {"host_band_gap_eV": 4.29, "stable_charges": null, "transition_levels": [{"charges": "0/-1", "above_valence_band_eV": null, "below_conduction_band_eV": null}], "formation_energy_with_fermi_level_at_valence_band_top_eV": {"0": null, "-1": 2.32}, "formation_energy_with_fermi_level_in_mid_gap_eV": 0.18, "growth_for_these_energies": {"favours_the_defect": "most", "chemical_potentials_from_elements_at_0_K_eV": {"Al": -6.72, "Hf": -9.36}, "in_equilibrium_with": ["the phases into which the crystal would decompose, in its place", "O₂ gas at 1000 K and 1 bar", "solid Bi₂O₃ from the Materials Project", "solid CaHfO₃ from the Materials Project", "solid Bi₂Al₄O₉ from the Materials Project", "solid CaBi₂O₄ from the Materials Project"]}}, "structure": {"cell": {"a": 5.913, "c": 14.847}, "sites": [["Ca", "3a", 0, 0, 0], ["Bi", "3a", 0, 0, 0.2172], ["Bi", "3a", 0, 0, 0.7148], ["Hf", "3a", 0, 0, 0.5053], ["O", "9b", 0.0123, 0.4195, 0.78], ["O", "9b", 0.0284, 0.7519, 0.6079]], "relaxed_in": "r²SCAN", "starting_structure": "a calculated one from the Alexandria database"}, "ground_state": {"method": "r²SCAN", "program": "our DFT code", "energy_above_hull_meV_per_atom": 54, "magnetic_order": "none"}, "notes_on_the_results": {"notes": ["Aligned by the mean electrostatic potential, HSE06's valence-band top lies 0.50 eV below r²SCAN's, and its conduction-band bottom 0.19 eV above r²SCAN's, whose gap is 3.59 eV with the supercell's settings. These values leave out spin–orbit coupling, which narrows the ground state's gap by 0.59 eV. Unless it is said below, a deep level stays put while those edges move, so its depth changes by that edge's shift.", "The formation energies and levels are from single points in our DFT code with r²SCAN, at the same k-point, on the structures that VASP relaxed: the perfect cell's and the defect's at charges of +1, 0 and −1. The elements' energies are our DFT code's too, as the chemical potentials are. The structures, the spins, the orbitals that decide which states count and the trapped hole's binding are VASP's. So are r²SCAN's own gap and band edges above.", "The level (0/−1) isn't settled: at a charge of 0, the search for a trapped hole found only one that has at most a quarter of its orbital on any one atom, and whose depth this method can't give. Such a carrier can still be a small polaron that one atom shares with its neighbours. By r²SCAN or r²SCAN+rVV10, with the self-interaction taken out, most that we examined had over two thirds of their orbital on seven atoms.", "At a charge of −1, it has 6 O at 1.93 to 2.05 Å, where Hf had 6 O at 2.04 to 2.18 Å. At a charge of +1, it has 6 O at 1.94 to 2.18 Å, where Hf had 6 O at 2.04 to 2.18 Å.", "These energies put the crystal 54 meV per atom above its competing phases of other formulas, so it is taken as level with them, which narrows the chemical potentials' range or fixes them.", "These further numbers aren't settled. A state at a charge of 0 isn't counted, since a carrier might trap itself more deeply. If it is counted, then by r²SCAN's own states, at +1, 0 and −1, the metastable (0/−1) lies 0.27 eV above the valence-band top. A carrier in a wide orbital is counted from its band edge there, and moves with it from r²SCAN to HSE06. The energy of a hole in a wide orbital depends on the cell. At its one k-point, the perfect crystal's highest filled level lies 0.00 eV below the valence-band top. At a charge of 0 the search for a trapped hole found one that is bound by 0.79 eV, but only 20% of it lies on its leading atom. The distortion that traps the hole costs 0.80 eV, so that its light would peak at 2.70 eV.", "At a charge of +1, but for the move of the valence-band top to HSE06's, holes are bound hardly more deeply than in the perfect crystal, if at all, and may lie on the host. So that charge isn't counted. Whether a charge more positive than 0 is stable isn't known, since that turns on an energy that this method can't give.", "These numbers aren't settled, and are only for information. The charges that came out stable are +1 and −1. With the Fermi level at the valence-band top, the formation energy came out at 0.26 eV at a charge of +1 and 2.28 eV or less at 0. A bound isn't a run's energy, but that of the next charge with a weakly bound carrier added. Counted from the valence-band top, the runs put the level (+1/−1) at 1.03 eV.", "O₂ is taken as no richer than at 1000 K and 1 bar, and all else is at 0 K. With the Fermi level less than 1.97 eV below the conduction-band bottom its energy is below zero, so it would form until it had pushed the Fermi level back. No growth is in equilibrium with so unstable a crystal. Its own atoms' chemical potentials are on average 0.05 eV higher than those that are used, and one element's may be many times that, which would shift the formation energies, but not the levels.", "The remaining notes are on the crystal's structure and ground state.", "Without spin–orbit coupling, a wide gap in r²SCAN of an oxide of Bi is typically within about 10% of the measured edge of absorption."]}, "run_times": {"this_property": ["Our DFT code, r²SCAN single point (10 atoms, 4×4×4 k-mesh): 7 s on 4 vCPUs (AMD EPYC).", "Our DFT code, HSE06 single point with band energies (10 atoms, 50 k-points, bands at 2 k-points): 36 s on 16 vCPUs (AMD EPYC).", "Our DFT code, r²SCAN single point with band energies (10 atoms, 5×5×5 k-mesh, bands at 4 k-points): 10 s on 4 vCPUs (AMD EPYC).", "Our DFT code, r²SCAN DFPT Γ-point phonons, permittivity and Born charges with their ground state (10 atoms, 4×4×4 k-mesh, further k-points of its own for the field's response): 26 s on 16 vCPUs (AMD EPYC).", "pydefect, finite-size charge corrections, 15 runs: 2 to 3 s each on 4 vCPUs (AMD EPYC), summing to 43 s.", "Our DFT code, r²SCAN single point, 4 runs (60 atoms, 1 k-point): from 32 s to 4.9 min (spin-polarised) on 4 vCPUs (Intel Xeon), summing to 8.4 min.", "Its runs, timed or not, include those on the perfect crystal, and any on an element, but not those behind its hull of competing phases."]}}